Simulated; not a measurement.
{"formula": "Co2O3", "space_group": "Pbcn", "property": "orbital make-up of the electronic states", "method": {"name": "r²SCAN+U (U = 2.3 eV on Co), with Löwdin's projections of the states", "program": "our DFT code", "known_error": "In our tests on eleven compounds of Cr to Ni, VASP's U, which acts on other orbitals than our DFT code's, gave the d states 1 to 9 points more of the valence edge, in one made the lowest empty state another band's, and moved the d states' centre up by up to 0.4 eV and the anion's p down by up to 0.6 in the five where those were compared, while another choice of orbitals often changes a share by 10 to 60% of itself."}, "notes": ["Our DFT code projects the states on free atoms' orbitals, made orthogonal by Löwdin's method, and our own script averages over energy, so counts and shares are approximate.", "A shell's centre is the mean energy of the middle 80% of its filled states, over all its element's atoms, and its marks are the means around their 10% and 90% points. Its count includes its share of the bonds, so a formally empty shell has one too.", "What a shell has below the lowest energy that is counted, as in the 2s bands of N, O and F, is left out, so its count can be short.", "Energies are from the valence-band top, and states are counted down to −12 eV. A shell may have gaps between its marks, so its centre is a mean and needn't be a level. Weight in a distant band can pull a mark far out, and the centre too.", "The U lowers the filled states of the shell that it acts on and raises the empty ones, so these figures depend on its size.", "The shares of the highest filled and the lowest empty state are means over any states that are degenerate with them. Those within 0.3 eV can differ, since a flatter band nearby can outweigh that state.", "The rest of the states lies in shells that aren't named, such as most elements' outer s, or in no orbital, as between the atoms. Most metals' empty p shells aren't projected on, so their neighbours' counts and shares take in part of that weight.", "The remaining notes are on the crystal's structure and ground state.", "In a compound of low-spin Fe, Co or Ni without moments, the gap in r²SCAN+U can be too wide as well as too narrow."], "caution": "The crystal's structure or ground state is in some doubt; see the notes after the results.", "structure": {"cell": {"a": 6.856, "b": 4.806, "c": 4.99}, "sites": [["Co", "8d", 0.1032, 0.2493, 0.035], ["O", "4c", 0, 0.5536, 0.25], ["O", "8d", 0.1513, 0.1079, 0.3927]], "relaxed_in": "r²SCAN+U (U = 2.3 eV on Co)", "starting_structure": "a guess, made by putting other elements into another crystal's structure, and relaxing or resizing it with learned potentials"}, "values": {"filled_shells": {"Co 3d": {"electrons_per_atom": 7.2, "centre_eV": -2.0, "lower_mark_eV": -5.3, "upper_mark_eV": -0.5}, "O 2p": {"electrons_per_atom": 4.9, "centre_eV": -3.72, "lower_mark_eV": -6.4, "upper_mark_eV": -0.7}}, "shares_within_0.3_eV_of_the_valence_band_top_percent": {"Co 3d": 57, "O 2p": 42, "the rest": 2}, "shares_within_0.3_eV_of_the_conduction_band_bottom_percent": {"Co 3d": 79, "O 2p": 13, "the rest": 8}, "shares_of_the_highest_filled_state_percent": {"Co 3d": 54, "O 2p": 45, "the rest": 1}, "shares_of_the_lowest_empty_state_percent": {"Co 3d": 85, "O 2p": 4, "the rest": 11}}, "ground_state": {"method": "r²SCAN+U", "program": "our DFT code", "energy_above_hull_meV_per_atom": 93, "magnetic_order": "none"}, "notes_on_the_results": {"notes": ["The remaining notes are on the crystal's structure and ground state.", "Another structure of this formula, one built by analogy with a form of Fe₂O₃, in space group R-3c, lies 49 meV per atom below the crystal."]}, "run_times": {"this_property": ["Our DFT code, r²SCAN+U single point with density of states (20 atoms, 100 k-points, 1,056-point k-mesh for the density of states): 43 s on 16 vCPUs (AMD EPYC)."]}}